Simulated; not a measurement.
{"formula": "Fr2LiMoI6", "space_group": "Fm-3m", "property": "effective masses", "method": {"name": "r²SCAN+U+rVV10 without spin–orbit coupling or phonons, as the bare bands' conductivity masses, averaged over each edge's carriers at 300 K", "program": "The DFT code and BoltzTraP2 26.3.1", "known_error": "We have no test on magnets, whose masses depend strongly on the functional and the U."}, "notes": ["The distance to the next band is the least at one k-point, among the states within 0.1 eV of the edge.", "The masses are averaged over magnetic domains.", "Spin–orbit coupling on its heavy atoms can change the masses markedly.", "The moments are held in their order, which a real crystal may have lost at 300 K. Another order, even of nearly the same energy, can halve or double a heavy mass.", "These masses can depend strongly on the U, and with the same U two codes differed by a quarter in one of our tests. Real carriers in such a crystal may hop as small polarons, which are left out.", "The remaining notes are on the crystal's structure and ground state.", "Nearly all the compounds of Fr from which the hull is built are copies of like elements' compounds, so a missing competing phase is likelier than usual.", "r²SCAN+U+rVV10 can choose the wrong magnetic order, or give one to a crystal that really has none."], "caution": "Some of these results are doubtful; see the notes after them.", "values": {"electron_mass_mₑ": 0.77, "electron_density_of_states_mass_mₑ": 0.74, "effective_density_of_conduction_states_at_300_K_per_cm3": 1.6e+19, "distance_to_the_next_conduction_band_of_its_spin_eV": 0.33, "hole_mass_mₑ": 1.1, "hole_density_of_states_mass_mₑ": 4.1, "effective_density_of_valence_states_at_300_K_per_cm3": 2.1e+20, "distance_to_the_next_valence_band_of_its_spin_eV": 0.0}, "structure": {"cell": {"a": 11.637}, "sites": [["Fr", "8c", 0.25, 0.25, 0.25], ["Li", "4a", 0, 0, 0], ["Mo", "4b", 0.5, 0.5, 0.5], ["I", "24e", 0.256, 0, 0]], "relaxed_in": "r²SCAN+U+rVV10 (U = 2.7 eV on Mo)", "starting_structure": "a guess, made by putting other elements into another crystal's structure, with its cell estimated from like compounds, by learned potentials and a fit to DFT's volumes"}, "ground_state": {"method": "r²SCAN+U+rVV10", "program": "dft", "energy_above_hull_meV_per_atom": 22, "magnetic_order": "antiferromagnetic"}, "notes_on_the_results": {"notes": ["HSE06 puts a band edge in another valley, so the masses may differ from these.", "The magnetic cell is twice as large as the crystal's primitive cell. That folds the bands, so the next band can be the same one, brought from another wavevector.", "The remaining notes are on the crystal's structure and ground state.", "The ground state's band edges weren't searched for again with spin–orbit coupling, so its gap with that may be too wide.", "The gap in r²SCAN+U+rVV10 may be too narrow, but a U on Mo or W can also open a gap in a crystal that is really a metal."]}, "run_times": {"this_property": ["r²SCAN+U+rVV10 single point with band energies, 7 runs (20 atoms, 64 k-points, spin-polarised): from 89 s (bands at 1 k-point) to 10 min (bands at 320 k-points) on 16 vCPUs (Intel Xeon), summing to 43 min.", "BoltzTraP2, band interpolation and Boltzmann transport (20 atoms, 22 bands, 446 irreducible k-points): 6 s on 4 vCPUs (AMD EPYC).", "Together these used 11 vCPU-hours."]}}